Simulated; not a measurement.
{"material": "amorphous SiO₂/largely crystalline HfO₂ with an oxide layer of 50% Be and 50% Mg, at 10.9×10¹⁴ cations/cm²", "family": "thinner and thicker dipole layers between amorphous silica and largely crystalline hafnia", "design": {"dopant": "Be", "codopant": "Mg", "share": 50, "cations": 12}, "added_cations_1e14_per_cm2": {"Be": 5.44, "Mg": 5.44}, "method": "Learned potentials made this structure. NEP89 quenched the two films, and PET-MAD relaxed them, and then, with every mass set to 25 u, melted the middle of the stack at 5000 K, held it at 3200 K for 4.5 ps, cooled it to 1400 K in 9 ps and then to 100 K, and relaxed it. r²SCAN at 500 eV (PAW, Γ point, dipole correction) then relaxed it for up to 12 steps, towards 0.12 eV/Å. Atoms tagged 0 stayed where the potentials put them, and those tagged 2 moved as one body. The undoped stacks' and crystalline oxides' values were calculated beforehand in the DFT code, with the same PAW files. A threshold shift is the vacuum step of a blank, which is the same stack with a layer of HfO₂, less this stack's. The blank's layer has as many cations as this one. What HSE06 adds to the blank is taken from a blank with eight. No cell was tested for whether bonds still join the silica to the hafnia.", "check_against_measurements": "At this dose the method failed its check. With La, Al and Y, mean shifts from the blank were 0.37 V off, where predicting no shift gives 0.29, though the three came out in the measured order. From the stack with no layer, which wasn't the check's zero, they were 0.20 V off. The measured values were interpolated or scaled from other doses, and the other elements and quantities are unchecked at this one. No measured shift was compared for Be. Measured with Mg alone, in other stacks: −0.2 V (Ritzenthaler et al., ICICDT 2015) and −0.5 V (Sato et al., VLSI Symposium 2008), both at unknown doses.", "limits": "There is no silicon channel, gate metal or fixed charge, and the layer was put at the interface by hand. The potentials have no explicit long-range electrostatics. PET-MAD's energies favour large dipoles more than r²SCAN's do, so it probably exaggerates differences between layers. The slab's free faces can set its gap. The melt's height is fixed by an assumed volume for each oxide, which the added thickness mostly repeats.", "note": "This is one small glass. Its step scatters from glass to glass by 0.6 to 1.2 V, depending on the layer, so only the mean of many is a prediction. A state's shares are as the DFT code divides it among the atoms, and another division would give other shares.", "zero_of_the_shifts": "The blank only adds HfO₂ to HfO₂, which should shift nothing, yet its vacuum step lies 0.41 ± 0.05 V from that of the stack with no layer, for an unknown cause. So the zero of these shifts is unsure by about that much, and those from the blank were mostly more negative than the measured ones. This layer's mean shift is negative from the blank and positive from the stack with no layer, so the calculation doesn't show which way it moves a threshold.", "threshold_shift_of_all_cells_V": {"mean": -0.399, "standard_error": 0.084, "cells": 128, "mean_from_the_stack_with_no_layer": 0.011}, "r2SCAN": {"vacuum_step_hafnia_less_silica_eV": -0.408, "slab_gap_eV": 4.437, "highest_filled_state_shares": {"O": 0.95, "Si": 0.0, "Hf": 0.05, "Be": 0.0, "Mg": 0.0}, "lowest_empty_state_shares": {"O": 0.46, "Si": 0.05, "Hf": 0.47, "Be": 0.01, "Mg": 0.02}, "threshold_shift_V": -0.844, "largest_force_left_eV_per_angstrom": 0.061, "dopants": {"Be": {"effective_coordination_number": 3.18, "oxygen_bond_angstrom": 1.581, "share_of_its_oxygens_on_Si": 0.44, "share_of_its_oxygens_on_Hf": 0.62}, "Mg": {"effective_coordination_number": 3.98, "oxygen_bond_angstrom": 2.007, "share_of_its_oxygens_on_Si": 0.68, "share_of_its_oxygens_on_Hf": 0.26}}, "Si_O_Si_bridges": 41, "oxygens_on_one_Si": 14, "O_O_bonds": 0}, "structure_from_the_learned_potentials": {"cell_angstrom": [10.5, 10.5, 28.0], "elements": "O O O O Si O O Si Si Si O O Si O O O O Si Si O O O O O Si Si O Si O O O O O Si Si Si O Si Si Si Si O O O O O O Si O O O O O O O O O O Si Si Si O O Si O O Si O O O Si O O O Hf O O Hf O O O Hf O O Hf O Hf Hf O O O O Hf Hf Hf O O O Hf Hf O O O O O O O Hf Hf Hf Hf O O Hf Hf O O O O Hf O O Hf Hf O Hf O Hf O O O Hf O O O O O O Hf O O O O O O O Be Be Be Be O Mg Mg Mg O O Mg O O O Be O O Mg Mg O O Be", "tags": "010010111110011101101110100110101000000001110010011010100001000001101110212112121222212221121112211222222211111112221111121121121212121222221211111111111111111111111111", "positions_angstrom": [[6.782, 2.084, 7.412], [9.152, 5.997, 10.233], [2.41, 1.189, 8.209], [6.141, 0.869, 5.172], [2.576, 9.002, 14.324], [6.708, 7.78, 6.441], [4.658, 8.532, 11.073], [8.838, 8.883, 12.272], [10.426, 5.054, 9.702], [6.492, 10.355, 13.655], [5.596, 2.782, 11.918], [4.824, 8.987, 5.293], [7.979, 6.825, 6.859], [5.99, 1.348, 9.686], [4.543, 6.211, 9.78], [1.242, 5.434, 10.583], [10.348, 5.186, 8.094], [2.282, 0.547, 9.705], [8.396, 7.404, 9.772], [9.706, 1.882, 7.815], [1.28, 1.511, 10.584], [2.712, 4.107, 12.566], [6.885, 7.07, 10.292], [5.014, 4.557, 7.609], [4.046, 9.825, 11.835], [10.426, 5.354, 6.479], [1.465, 5.712, 6.027], [10.264, 2.13, 10.818], [2.011, 9.476, 9.332], [2.702, 5.34, 8.304], [10.1, 3.526, 10.045], [10.083, 3.88, 5.922], [9.762, 2.445, 12.314], [9.359, 0.531, 8.649], [7.016, 2.098, 5.799], [4.957, 0.007, 5.9], [5.346, 5.989, 5.351], [6.513, 0.741, 8.269], [1.21, 9.049, 7.933], [5.143, 7.518, 5.96], [9.977, 2.309, 6.268], [8.91, 8.658, 10.625], [9.148, 7.483, 12.977], [1.784, 3.929, 15.342], [9.336, 6.486, 5.983], [7.905, 10.429, 8.288], [3.538, 0.519, 10.789], [2.366, 6.455, 7.178], [0.948, 1.643, 5.933], [6.037, 9.759, 15.125], [5.138, 0.064, 12.761], [7.331, 5.355, 7.048], [2.126, 6.568, 12.938], [8.602, 1.874, 5.459], [4.25, 3.517, 9.833], [1.222, 7.476, 7.723], [6.362, 3.542, 5.399], [3.753, 7.246, 6.824], [2.174, 0.802, 6.613], [5.338, 7.055, 10.899], [5.979, 4.816, 6.329], [10.334, 9.829, 8.208], [5.356, 10.391, 7.498], [4.13, 4.898, 8.926], [1.809, 9.721, 6.585], [3.883, 8.093, 14.621], [5.785, 2.882, 10.301], [3.577, 0.885, 5.793], [9.322, 0.987, 10.18], [5.507, 6.266, 12.273], [1.597, 5.23, 12.199], [8.545, 7.534, 8.178], [7.716, 5.278, 21.001], [9.328, 6.037, 15.205], [2.464, 6.397, 21.298], [2.616, 10.345, 15.304], [4.098, 6.484, 17.06], [9.466, 1.145, 21.299], [9.519, 6.867, 19.071], [7.714, 7.804, 20.809], [8.015, 4.558, 12.91], [4.214, 3.813, 22.398], [4.206, 2.556, 20.815], [5.965, 7.769, 22.761], [2.464, 1.148, 21.299], [7.475, 5.87, 17.28], [5.966, 6.395, 21.293], [4.214, 9.062, 22.396], [2.467, 4.963, 22.828], [0.378, 9.163, 17.269], [3.519, 2.222, 14.065], [0.711, 7.803, 20.812], [7.665, 7.442, 18.604], [2.315, 0.101, 17.419], [4.172, 2.492, 18.663], [5.968, 4.961, 22.821], [0.713, 2.554, 20.817], [9.598, 10.189, 15.411], [6.082, 0.202, 17.346], [5.966, 1.146, 21.298], [9.465, 2.518, 22.769], [2.462, 7.77, 22.767], [5.965, 10.21, 22.824], [2.466, 10.212, 22.825], [4.214, 0.031, 21.006], [7.714, 2.554, 20.814], [6.952, 4.06, 15.367], [2.63, 5.034, 16.833], [9.277, 0.254, 17.441], [0.582, 2.651, 18.694], [4.189, 7.634, 18.692], [4.031, 4.879, 14.996], [7.935, 9.327, 17.958], [0.714, 9.059, 22.396], [7.715, 9.058, 22.394], [9.466, 10.208, 22.826], [2.334, 3.67, 18.291], [2.491, 6.472, 19.213], [5.924, 6.67, 19.239], [9.556, 1.077, 13.944], [0.979, 1.612, 14.308], [7.716, 0.029, 21.007], [5.696, 5.335, 16.281], [8.783, 4.533, 16.239], [9.464, 7.767, 22.764], [0.896, 7.53, 18.512], [9.638, 1.211, 19.171], [7.716, 3.812, 22.394], [4.801, 3.972, 17.541], [9.464, 4.961, 22.823], [5.795, 1.253, 19.067], [0.716, 3.81, 22.401], [2.436, 1.273, 19.135], [5.964, 2.521, 22.766], [7.395, 1.211, 13.794], [0.716, 0.027, 21.006], [0.717, 5.276, 21.007], [2.464, 2.52, 22.771], [9.467, 6.395, 21.294], [4.206, 7.806, 20.812], [6.9, 3.907, 9.886], [4.214, 5.28, 21.006], [7.708, 1.23, 16.81], [1.108, 8.395, 14.697], [9.92, 3.878, 17.738], [6.143, 6.935, 15.004], [2.468, 1.26, 14.517], [9.473, 3.947, 13.131], [0.667, 3.018, 14.883], [3.068, 3.727, 14.302], [7.314, 9.248, 12.783], [3.679, 2.474, 12.12], [7.779, 6.37, 13.937], [4.026, 6.319, 13.617], [9.596, 3.201, 14.75], [2.742, 9.528, 12.774], [7.498, 5.121, 11.16], [0.182, 4.917, 12.931], [4.136, 1.049, 17.145], [2.584, 8.935, 18.451], [0.182, 9.136, 15.698], [5.387, 8.89, 17.738], [0.711, 1.316, 17.136], [0.231, 6.714, 13.96], [6.737, 3.135, 13.548], [9.788, 10.128, 12.631], [1.18, 6.359, 16.962], [5.386, 8.276, 15.105]]}, "structure_after_r2SCAN": {"cell_angstrom": [10.5, 10.5, 28.0], "elements": "O O O O Si O O Si Si Si O O Si O O O O Si Si O O O O O Si Si O Si O O O O O Si Si Si O Si Si Si Si O O O O O O Si O O O O O O O O O O Si Si Si O O Si O O Si O O O Si O O O Hf O O Hf O O O Hf O O Hf O Hf Hf O O O O Hf Hf Hf O O O Hf Hf O O O O O O O Hf Hf Hf Hf O O Hf Hf O O O O Hf O O Hf Hf O Hf O Hf O O O Hf O O O O O O Hf O O O O O O O Be Be Be Be O Mg Mg Mg O O Mg O O O Be O O Mg Mg O O Be", "tags": "010010111110011101101110100110101000000001110010011010100001000001101110212112121222212221121112211222222211111112221111121121121212121222221211111111111111111111111111", "positions_angstrom": [[6.782, 2.084, 7.412], [9.174, 5.931, 10.227], [2.41, 1.189, 8.209], [6.141, 0.869, 5.172], [2.641, 8.819, 14.225], [6.708, 7.78, 6.441], [4.722, 8.496, 10.979], [8.917, 8.774, 12.243], [10.442, 4.992, 9.695], [6.542, 10.207, 13.58], [5.622, 2.738, 11.888], [4.824, 8.987, 5.293], [7.979, 6.825, 6.859], [5.976, 1.338, 9.676], [4.567, 6.223, 9.722], [1.277, 5.345, 10.553], [10.348, 5.186, 8.094], [2.296, 0.518, 9.695], [8.44, 7.338, 9.764], [9.706, 1.882, 7.815], [1.288, 1.457, 10.574], [2.728, 3.915, 12.49], [6.928, 7.027, 10.264], [5.014, 4.557, 7.609], [4.086, 9.743, 11.777], [10.426, 5.354, 6.479], [1.465, 5.712, 6.027], [10.277, 2.077, 10.812], [2.033, 9.452, 9.317], [2.702, 5.34, 8.304], [10.113, 3.464, 10.025], [10.083, 3.88, 5.922], [9.777, 2.352, 12.304], [9.359, 0.531, 8.649], [7.016, 2.098, 5.799], [4.957, 0.007, 5.9], [5.346, 5.989, 5.351], [6.513, 0.741, 8.269], [1.21, 9.049, 7.933], [5.143, 7.518, 5.96], [9.977, 2.309, 6.268], [8.994, 8.575, 10.602], [9.223, 7.379, 12.963], [1.864, 3.718, 15.264], [9.336, 6.486, 5.983], [7.905, 10.429, 8.288], [3.557, 0.472, 10.775], [2.366, 6.455, 7.178], [0.948, 1.643, 5.933], [6.104, 9.566, 15.029], [5.185, -0.04, 12.704], [7.331, 5.355, 7.048], [2.214, 6.39, 12.901], [8.602, 1.874, 5.459], [4.263, 3.514, 9.816], [1.222, 7.476, 7.723], [6.362, 3.542, 5.399], [3.753, 7.246, 6.824], [2.174, 0.802, 6.613], [5.386, 7.016, 10.852], [5.979, 4.816, 6.329], [10.334, 9.829, 8.208], [5.356, 10.391, 7.498], [4.13, 4.898, 8.926], [1.809, 9.721, 6.585], [3.956, 7.931, 14.529], [5.795, 2.88, 10.277], [3.577, 0.885, 5.793], [9.313, 0.954, 10.18], [5.548, 6.178, 12.196], [1.652, 5.075, 12.157], [8.545, 7.534, 8.178], [7.78, 4.947, 20.864], [9.396, 5.867, 15.181], [2.529, 6.066, 21.161], [2.665, 10.156, 15.198], [4.15, 6.243, 16.925], [9.531, 0.815, 21.162], [9.584, 6.578, 18.934], [7.778, 7.473, 20.672], [8.063, 4.45, 12.891], [4.279, 3.483, 22.261], [4.27, 2.226, 20.678], [6.029, 7.439, 22.624], [2.528, 0.818, 21.162], [7.532, 5.615, 17.202], [6.031, 6.065, 21.156], [4.278, 8.732, 22.259], [2.532, 4.632, 22.691], [0.419, 8.888, 17.153], [3.568, 2.022, 13.991], [0.776, 7.473, 20.675], [7.732, 7.176, 18.513], [2.379, -0.169, 17.314], [4.232, 2.209, 18.543], [6.032, 4.631, 22.685], [0.777, 2.224, 20.68], [9.661, 9.962, 15.294], [6.143, -0.068, 17.217], [6.03, 0.815, 21.161], [9.53, 2.188, 22.633], [2.526, 7.44, 22.63], [6.029, 9.879, 22.688], [2.53, 9.881, 22.689], [4.278, -0.3, 20.869], [7.778, 2.223, 20.677], [7.033, 3.817, 15.324], [2.709, 4.778, 16.784], [9.325, -0.037, 17.337], [0.641, 2.356, 18.575], [4.25, 7.37, 18.559], [4.134, 4.638, 14.88], [7.969, 9.057, 17.854], [0.779, 8.728, 22.26], [7.78, 8.728, 22.258], [9.53, 9.878, 22.689], [2.396, 3.36, 18.184], [2.562, 6.158, 19.055], [5.978, 6.4, 19.103], [9.591, 0.928, 13.921], [1.026, 1.432, 14.226], [7.78, -0.302, 20.871], [5.76, 5.086, 16.206], [8.856, 4.339, 16.196], [9.528, 7.436, 22.627], [0.957, 7.246, 18.377], [9.703, 0.909, 19.048], [7.781, 3.481, 22.258], [4.836, 3.736, 17.457], [9.528, 4.63, 22.687], [5.856, 0.954, 18.947], [0.78, 3.48, 22.264], [2.509, 0.968, 19.014], [6.028, 2.191, 22.629], [7.434, 1.063, 13.73], [0.78, -0.303, 20.87], [0.781, 4.945, 20.871], [2.528, 2.19, 22.634], [9.531, 6.064, 21.158], [4.271, 7.475, 20.675], [6.919, 3.892, 9.864], [4.278, 4.949, 20.87], [7.777, 0.955, 16.688], [1.182, 8.206, 14.601], [9.984, 3.616, 17.67], [6.197, 6.732, 14.952], [2.507, 1.07, 14.438], [9.516, 3.82, 13.104], [0.731, 2.831, 14.815], [3.132, 3.525, 14.235], [7.371, 9.12, 12.696], [3.728, 2.315, 12.075], [7.876, 6.254, 13.943], [4.112, 6.142, 13.579], [9.666, 3.039, 14.708], [2.787, 9.371, 12.681], [7.484, 5.079, 11.183], [0.231, 4.784, 12.885], [4.2, 0.794, 17.026], [2.629, 8.65, 18.331], [0.242, 8.92, 15.593], [5.416, 8.61, 17.536], [0.775, 1.041, 17.018], [0.303, 6.534, 13.935], [6.794, 2.994, 13.499], [9.854, 10.032, 12.567], [1.245, 6.1, 16.822], [5.447, 8.082, 15.07]]}, "run_times": ["melt and quench of 2 cells with the learned potential PET-MAD, 64 runs (168 atoms): 2,767 to 6,503 s each on 4 vCPUs (AMD EPYC, Intel Xeon).", "r²SCAN relaxation, 128 runs (168 atoms): 121 to 727 s each on 16 vCPUs (AMD EPYC, Intel Xeon).", "HSE06 single point, 4 runs (168 atoms): 395 to 955 s each on 16 vCPUs (AMD EPYC, Intel Xeon)."]}